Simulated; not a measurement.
{"step": "RhF3* → RhF2* + F*", "face": "MnP-type RhSi(011)", "about": "Part of a network of reactions for the thermal atomic layer deposition of RhSi on itself. The slab was cut from the crystal at rev-vdW-DF2's lattice (a = 5.570, b = 3.107, c = 6.393 Å), and is 7.0 Å thick, with its lowest 50% of atoms held and Si outermost. In rev-vdW-DF2 it had the lowest surface energy of 38 endings of 9 low-index faces that aren't polar, each in its smallest cell, at chemical potentials midway between those of the film's equilibria with its two neighbouring solids. In rev-vdW-DF2's tests of this slab with Cl, CO and an adatom, a finer k-mesh than the energies' moved an energy of adsorption by up to 0.02 eV (1.2%), and more held layers by 0.05 eV (3.8%), where the percentages are of those energies' mean size. The film is taken to be this form of the crystal, though it may grow in another, or be amorphous.", "method": "Plane-wave PAW DFT in our DFT code. rev-vdW-DF2 made the structures and vibrations, from starts that learned potentials proposed, and r²SCAN+rVV10, optB88-vdW and RPBE are single points on those structures. optB88-vdW is close kin to rev-vdW-DF2, so their agreement shows little, and RPBE has no dispersion, so it binds large fragments too weakly. A star marks what is adsorbed. Each fragment is alone in its cell on a clean face, where a film that grows is crowded and rough. Energies are electronic, with no zero-point energy unless they say so. The slab is Rh48Si48, with its lowest 48 atoms held, in a cell of 1.58 nm² by 25 Å, with a dipole correction. Its k-mesh is 2×2 shifted for structures and 2×2 shifted for energies, which are extrapolated from a Gaussian smearing of 0.2 eV. Each energy had a search for lower electronic states. rev-vdW-DF2's also tested for a magnet, and the other methods have spin only where it found one. Wavenumbers are with the slab held still, so by the reduced mass the stretch of a bond to one of its atoms is too low, by up to about half where that atom is much the lighter. Reactants and products are each at their lowest found, and apart, from runs that aren't among those timed here. Atoms count as bonded within 1.22 times the sum of their covalent radii plus 0.1 Å, and hollows of different stacking aren't told apart.", "search": "The learned potential PET-MAD began 18 scans and 40 guesses with the bonds half made, and refined the lowest, which it also tried at 24 other places. Another learned potential climbed from 32 copies of the lowest tops. DFT tried 1 of the lowest paths, and a lower one may exist. Moves between sites and conformers are taken to be faster than the step. One calculator jumped between all these structures, which is the likely cause of any warning on its trajectory's energy.", "known_errors": ["Against 15 barriers of small molecules on Ru, Rh, Ir and NiAl, derived from measurements (three are those of functionals that match molecular beams, one of them RPBE), the mean absolute error was 0.41 eV (46% of the mean size) in rev-vdW-DF2, 0.50 (55%) in r²SCAN+rVV10, 0.35 (39%) in optB88-vdW and 0.16 (18%) in RPBE. On average rev-vdW-DF2 put the 7 from the gas 0.56 eV (77%) too low, the 5 splittings on the surface 0.29 eV (31%) too low and the 3 recombinations 0.28 eV (22%) too high. In rev-vdW-DF2, 29 differences between them of over 0.2 eV (0.87 on average) were 58% off, and 86% had the right sign. So rev-vdW-DF2 missed our pass mark (0.2 eV and 25%, with differences under 50% off and 85% right in sign). RPBE met it. Trends between faces are barely tested. No measured case had a halogen, a precursor or a large ligand, or was on Mo or a silicide.", "In all 26 whole reactions that were checked against tabulated enthalpies (of metal halides, carbonyls and RuO₄), all four methods put the way from the gaseous precursor to the film too far uphill, by a mean 1.6 to 1.9 eV a molecule (47% to 57% of the mean size). Their spread doesn't show this error, and how it's shared among the steps is unknown.", "A random 162 steps were searched again on PET-MAD alone, about three times as hard and from another seed. In rev-vdW-DF2 its top was over 0.1 eV lower (about 14% of a typical barrier) in 24, and that much higher in 11. Only 10 of the lower ones were converged saddles that lead to the products, and those were at most 0.5 eV lower.", "As a test of the program alone, VASP made r²SCAN+rVV10 single points on the same structures for 1099 steps of smaller fragments without spin. Its barriers differed from our DFT code's by a mean 0.004 eV (0.6% of their mean size), and by at most 0.03."], "outcome": "The top is a saddle that was converged on DFT's forces, with a negative curvature along its mode. DFT relaxations from its two sides gave the structures before and after it. Those could stop at 0.05 eV/Å, so either may be a shelf and no true minimum.", "top_above_the_reactants_eV": {"rev-vdW-DF2": 0.05, "r²SCAN+rVV10": 0.1, "optB88-vdW": 0.04, "RPBE": 0.01, "range": "0.09 eV, of values near zero (0.06 eV without RPBE)"}, "rates": {"about": "By transition-state theory, at kT/h over the highest in free energy of the top and the two sides, with no tunnelling, diffusion or count of equivalent paths. Where two fragments meet, a constant is per site, and is to be multiplied by both coverages. The adsorbate's atoms vibrate harmonically on a rigid slab, with imaginary modes and those under 50 cm⁻¹ raised to that, which understates the entropy of what is loosely bound.", "°C": [200, 300, 400], "forward": {"rev-vdW-DF2_zero_point_change_to_the_top_eV": -0.02, "rev-vdW-DF2_prefactor_over_the_top_at_300_°C_per_s": "7.6e+12", "log10_rate_constant_per_s": {"rev-vdW-DF2": [12.5, 12.6, 12.7], "r²SCAN+rVV10": [12.1, 12.2, 12.4], "optB88-vdW": [12.6, 12.7, 12.8], "RPBE": [12.9, 13.0, 13.0], "range": [0.8, 0.8, 0.6], "range_without_RPBE": [0.5, 0.5, 0.4]}}}, "in_rev-vdW-DF2": {"apart": {"RhF3*": "Rh to 2 Rh and 2 Si; F to 1 Si (×2)", "F*": "F to 1 Si"}, "along_the_path": {"before": {"eV_against_the_top_on_the_structures_mesh": -0.04, "parting_Rh1–F4_Å": 2.12, "bonded": "Rh to 2 Rh and 2 Si; F to 1 Si (×2)"}, "top": {"eV_against_the_top_on_the_structures_mesh": 0.0, "parting_Rh1–F4_Å": 2.26, "bonded": "Rh to 2 Rh and 2 Si; F to 1 Si (×2)"}, "after": {"eV_against_the_top_on_the_structures_mesh": -1.17, "parting_Rh1–F4_Å": 3.05, "bonded": "Rh to 2 Rh and 2 Si; F to 1 Si (×2)"}}, "at_the_top": {"bonds_to_the_slab_Å": {"Rh1–Si(s)": [2.43, 2.46], "Rh1–Rh(s)": [2.78, 2.79], "F3–Si(s)": [1.7], "F4–Si(s)": [1.69]}, "own_bonds_Å": {"Rh1–F2": 1.87, "Rh1–F3": 2.24, "Rh1–F4": 2.26}, "bader_charge_e": -1.68, "bader_charges_e": {"Rh1": 0.46, "F2": -0.55, "F3": -0.8, "F4": -0.8}, "work_function_eV": {"clean": 4.84, "with_it": 5.65}, "d_band_centre_of_the_bonded_atoms_when_clean_eV": -2.06, "largest_move_of_a_slab_atom_Å": 0.24, "wavenumbers_cm-1": "162i 47 73 102 120 138 169 178 263 505 518 590", "structure_Å": "Rh1 0.00 0.00 1.76; F2 -0.18 0.23 3.61; F3 -1.72 -1.43 1.84; F4 1.92 1.19 1.85; Rh(s) -0.85 0.76 -0.77; Rh(s) 1.12 -1.14 -0.52; Si(s) 1.46 1.19 0.22; Si(s) -1.19 -1.51 0.23"}}, "notes": ["RhF2* has no energy, as it relaxed to Rh* + 2 F*.", "Past the top further bonds part, to give RhF* + 2 F*, so the path doesn't end at the equation's products, and any backward rate follows only from detailed balance."], "run_times": ["a search for a fragment's poses with the learned potential PET-MAD (100 atoms): 602 s on 16 vCPUs (AMD EPYC).", "a search for a step's saddles with the learned potential PET-MAD (100 atoms): 941 s on 16 vCPUs (AMD EPYC).", "rev-vdW-DF2 search for a saddle and its ends in our DFT code, with the learned potential PET-MAD choosing the steps (100 atoms): 2,054 s on 16 vCPUs (AMD EPYC).", "rev-vdW-DF2 relaxation of a slab in our DFT code (96 atoms): 34 s on 16 vCPUs (AMD EPYC).", "rev-vdW-DF2 single point on a slab in our DFT code, with a search for lower electronic states, 3 runs (96 to 100 atoms): 30 to 329 s each on 16 vCPUs (AMD EPYC).", "r²SCAN+rVV10 single point on a slab in our DFT code, with a search for lower electronic states, 2 runs (96 to 100 atoms): 138 to 171 s each on 16 vCPUs (AMD EPYC).", "optB88-vdW single point on a slab in our DFT code, with a search for lower electronic states, 2 runs (96 to 100 atoms): 26 to 198 s each on 16 vCPUs (AMD EPYC, Intel Xeon).", "RPBE single point on a slab in our DFT code, with a search for lower electronic states, 2 runs (96 to 100 atoms): 19 to 36 s each on 16 vCPUs (AMD EPYC).", "searches for saddles and their ends with a learned potential, and not DFT (100 atoms): 22 s on one shared H100.", "rev-vdW-DF2 force constants of an adsorbate by finite differences in our DFT code (100 atoms): 1,313 s on 16 vCPUs (AMD EPYC)."]}